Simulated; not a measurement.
{"formula": "Ce2Co12P7", "space_group": "P-6", "property": "relaxed structure and formation energy", "method": {"name": "r²SCAN", "program": "dft", "known_error": "On magnetic metals in our tests, it missed measured formation enthalpies by 0.08 eV per atom and volumes by 2% on average. Its competing phases and elements may have used any of our builds. Put on one zero, their energies agreed within 0.13 meV per atom in nine of ten, but about one magnetic run in fifty ended in another state."}, "notes": ["A learned potential took the relaxation's first steps, and DFT finished it. No distortion of lower symmetry was looked for, except any that an order of spins or orbitals brings, so the crystal may be unstable against one.", "The hull is built from a list of measured and predicted phases of these elements, in the same method. Most of those were relaxed by a learned potential and then loosely by DFT, which in a few left the potential's cell as it was.", "In our tests the cohesive energies of 22 transition metals missed by 0.4 eV per atom on average, and a compound carries its elements' errors in proportion.", "The states at the Fermi level are averaged over about 0.1 eV.", "A label such as Ce1 counts that element's sites, in the structure's order.", "The formation energy is relative to fcc Ce, ferromagnetic fcc Co (lower in r²SCAN than its usual form) and black P (measured enthalpies usually start from red P or else from white P, which lies higher).", "Our list of phases has no other structure of this formula, so none was compared.", "r²SCAN leaves the 4f electron of trivalent Ce at the Fermi level, which can make an insulator a metal. A partly filled 4f shell has several states in r²SCAN, and a calculation can end in one that is up to 0.1 eV per atom above the lowest. r²SCAN puts the magnetic metals Cr, Fe and Co too low in energy beside many of their compounds, so one that has been made can seem unstable, most of all where that element is among its competing phases. In our tests, the formation energies of CoSb, Co₂P, Zr₂Co, HfCo₂, FeGe, FeSi and Cr₃Si lay about 0.1 to 0.2 eV per atom above measured ones, but those of Pt's alloys with Cr or Fe (CrPt₃, FePt, FePt₃ and Fe₃Pt) lay about as far below.", "r²SCAN can give a metal moments that are too large, or that the real one lacks, and can choose the wrong order."], "structure": {"cell": {"a": 8.971, "c": 3.64}, "sites": [["Ce", "1a", 0, 0, 0], ["Ce", "1d", "1/3", "2/3", 0.5], ["Co", "3j", 0.1017, 0.3947, 0], ["Co", "3j", 0.3962, 0.211, 0], ["Co", "3k", 0.0453, 0.7661, 0.5], ["Co", "3k", 0.539, 0.1003, 0.5], ["P", "1e", "2/3", "1/3", 0], ["P", "3j", 0.0688, 0.6297, 0], ["P", "3k", 0.2674, 0.0386, 0.5]], "relaxed_in": "r²SCAN", "before_relaxation": {"source": "a calculated one from the Materials Project", "space_group": "P-6", "cell": {"a": 9.02, "c": 3.633}, "sites": [["Ce", "1a", 0, 0, 0], ["Ce", "1d", "1/3", "2/3", 0.5], ["Co", "3j", 0.1009, 0.3952, 0], ["Co", "3j", 0.3941, 0.2141, 0], ["Co", "3k", 0.0483, 0.7676, 0.5], ["Co", "3k", 0.5428, 0.1107, 0.5], ["P", "1e", "2/3", "1/3", 0], ["P", "3j", 0.0704, 0.6284, 0], ["P", "3k", 0.2702, 0.0428, 0.5]]}}, "values": {"formation_energy_eV_per_atom": -0.7, "energy_above_hull_meV_per_atom": 2, "cohesive_energy_eV_per_atom": 4.91, "band_gap_eV": 0.0, "states_at_fermi_level_per_eV_per_atom": 0.43, "unenhanced_sommerfeld_coefficient_mJ_per_K2_per_mol_of_atoms": 1.01, "density_g_per_cm3": 7.88, "volume_Å3_per_atom": 12.08, "magnetic_order": "ferromagnetic", "kind_of_order_is_decided_in_this_method": true, "net_moment_μB_per_formula_unit": 7.22, "dimensions_of_bonding": 3, "is_polar": false, "nearest_neighbours_Å": {"Co–P": 2.1, "Ce–P": 2.88}, "neighbours": {"Ce1 and Ce2": "6 P at 2.88 to 2.89 Å, 12 Co at 2.92 to 3.37 Å and 2 Ce at 3.64 Å [CeP₆ trigonal prism; 3 more P at 3.67 Å]", "Co1 and Co3": "4 P at 2.24 to 2.32 Å, 5 Co at 2.48 to 2.73 Å and 3 Ce at 2.92 to 3.18 Å [CoP₄ tetrahedron, angles 105 to 118°]", "Co2": "4 P (1 at 2.10, 1 at 2.17 and 2 at 2.29 Å), 7 Co (1 at 2.48, 2 at 2.59 and 4 at 2.69 Å) and 1 Ce at 3.08 Å [CoP₄ tetrahedron, angles 98 to 114°]", "Co4": "5 P (1 at 2.21, 2 at 2.44 and 2 at 2.57 Å), 7 Co (1 at 2.55, 4 at 2.69 and 2 at 2.73 Å) and 1 Ce at 3.37 Å [2 more Co at 3.14 Å]", "P1": "9 Co (3 at 2.10 and 6 at 2.57 Å)", "P2 and P3": "7 Co at 2.17 to 2.44 Å and 2 Ce at 2.88 to 2.89 Å"}, "lowest_mixture_of_other_formulas": [{"formula": "CeCo5P3", "space_group": "Pnma", "share_of_atoms": 0.857, "formation_energy_eV_per_atom": -0.743, "structure_is_from": "the Materials Project"}, {"formula": "Co2P", "space_group": "Fm-3m", "share_of_atoms": 0.143, "formation_energy_eV_per_atom": -0.455, "structure_is_by_analogy": true}], "energy_above_that_mixture_meV_per_atom": 2}, "notes_on_the_results": {"notes": ["Through its 6 P, each Ce shares faces with 2 Ce, edges with 12 Co, and corners with 18 Co. Through their 4 P, Co1 and Co3 each share edges with 3 Ce and 5 Co, and corners with 2 Ce and 14 Co (Co–P–Co 105 to 148°). Through its 4 P, Co2 shares edges with 1 Ce and 7 Co, and corners with 4 Ce and 12 Co (Co–P–Co 105 to 148°). Through its 5 P, Co4 shares edges with 1 Ce and 11 Co, and corners with 4 Ce and 12 Co (Co–P–Co 114 to 142°).", "The Co₂P in the mixture lies 50 meV per atom below a measured form, which is in space group Pnma (COD 9009202).", "The relaxed crystal is itself among the listed phases, one from the Materials Project, and the Materials Project or the COD lists a sample in its space group."]}, "run_times": {"relaxation_and_ground_state": ["r²SCAN single point (21 atoms, 63 k-points, spin-polarised): 44 s on 4 vCPUs (AMD EPYC).", "r²SCAN single point, 15 runs: from 13 s (21 atoms, 275 k-points, light settings) to 2.2 min (42 atoms, 150 k-points, spin-polarised, light settings) on 16 vCPUs (AMD EPYC), summing to 12 min.", "r²SCAN relaxation, 3 runs (21 atoms, spin-polarised): from 35 s (176 k-points, 5 steps) to 1.9 min (250 k-points, 4 steps) on 16 vCPUs (AMD EPYC), summing to 3.6 min.", "r²SCAN single point, 4 runs (21 atoms, 275 k-points, spin-polarised, light settings): 2.0 to 6.2 min each on 16 vCPUs (AMD EPYC), summing to 13 min.", "r²SCAN single point with band energies, 2 runs (21 atoms, 504 k-points, spin-polarised): 66 s (bands at 30 k-points) and 93 s (bands at 132 k-points) on 16 vCPUs (AMD EPYC).", "Together these used 8.4 vCPU-hours."]}}